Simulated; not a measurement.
{"formula": "Ba2Ag2Br", "space_group": "R-3m", "property": "Bader charges", "method": {"name": "r²SCAN+rVV10, with Bader's analysis of the density", "program": "our DFT code", "known_error": "In our tests on over 100 crystals, our DFT code's and VASP's mean charges of an element differed by 0.01 e in the median, and by about 0.3 e at most, in perchlorates, where our DFT code's match a calculation with all the electrons."}, "notes": ["A Bader charge is not an oxidation state: in a salt it's usually smaller, and in an alloy it also counts how the atoms share the space.", "Our own script averages the atoms' charges, and gives any maximum of the density on a bond between two like atoms of a non-metal or metalloid to those atoms.", "Electrons between the atoms, as in an electride, count as an atom's unless the density has a maximum there."], "values": {"mean_charges_e": {"Ba": 1.27, "Ag": -0.81, "Br": -0.93}, "mean_basin_volumes_Å3": {"Ba": 31.4, "Ag": 30.7, "Br": 44.1}}, "structure": {"cell": {"a": 4.722, "c": 26.158}, "sites": [["Ba", "6c", 0, 0, 0.4172], ["Ag", "6c", 0, 0, 0.1687], ["Br", "3a", 0, 0, 0]], "relaxed_in": "r²SCAN+rVV10", "starting_structure": "a calculated one from the Alexandria database"}, "ground_state": {"method": "r²SCAN+rVV10", "program": "our DFT code", "energy_above_hull_meV_per_atom": 12, "magnetic_order": "none"}, "run_times": {"this_property": ["Our DFT code, r²SCAN+rVV10 single point with Bader charges (5 atoms, 578 k-points): 28 s on 4 vCPUs (Intel Xeon)."]}}